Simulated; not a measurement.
{"formula": "MnV4O12", "space_group": "C2", "property": "altermagnetism and spin splitting", "method": {"name": "r²SCAN+U (U = 1.7 eV on Mn and 1 eV on V)", "program": "dft", "known_error": "Its classing of a given order agreed with a second analysis for all 137 antiferromagnets in our tests, so it is as sure as the calculated order and structure."}, "notes": ["The remaining notes are on the crystal's structure and ground state.", "In our tests on oxides, the gap in r²SCAN with a U missed measured ones by 0.5 eV on average, and was about as often too wide as too narrow.", "r²SCAN+U can choose the wrong magnetic order, or give one to a crystal that really has none."], "values": {"is_altermagnet": false, "largest_spin_moment_within_a_sphere_μB": 2.51}, "structure": {"cell": {"a": 9.809, "b": 8.482, "c": 5.883, "beta": 109.69}, "sites": [["Mn", "2a", 0, 0.0056, 0], ["V", "4c", 0.1993, 0.6686, 0.983], ["V", "4c", 0.2201, 0.4902, 0.5095], ["O", "4c", 0.0997, 0.0054, 0.3308], ["O", "4c", 0.1208, 0.1702, 0.9538], ["O", "4c", 0.1307, 0.5763, 0.7022], ["O", "4c", 0.1318, 0.8544, 0.9602], ["O", "4c", 0.156, 0.5621, 0.2002], ["O", "4c", 0.1826, 0.3075, 0.4928]], "relaxed_in": "r²SCAN+U (U = 1.7 eV on Mn and 1 eV on V)", "starting_structure": "a calculated one from the Materials Project"}, "ground_state": {"method": "r²SCAN+U", "program": "dft", "energy_above_hull_meV_per_atom": 66, "magnetic_order": "antiferromagnetic"}, "notes_on_the_results": {"notes": ["In the calculated order, spins are parallel out to 5.88 Å, and opposed in all of the Mn–Mn pairs at 6.48 Å and in all at 7.56 Å. The real crystal's pattern can be another.", "It isn't an altermagnet, since a translation takes one spin's atoms to the other's, which makes the two spins' bands the same at every k-point. None of the orders that were searched is one."]}}